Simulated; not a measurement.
{"formula": "Ca2AgZnF8", "space_group": "P-1", "property": "refractive index and optical absorption", "method": {"name": "r²SCAN by independent particles, moved to HSE06's gap, without excitons, local fields, phonons or spin–orbit coupling", "program": "dft", "known_error": "We have no test on magnets, and in our tests on 54 other crystals with direct gaps over 1.2 eV, it missed the refractive index measured below the gap by 3% on average."}, "notes": ["The onsets share the error of HSE06's gap. We have no test on such magnets, and in our tests on 44 magnetic insulators of 3d metals HSE06 missed the measured gap by 0.7 eV on average.", "The remaining notes are on the crystal's structure and ground state.", "r²SCAN can choose the wrong magnetic order, or give one to a crystal that really has none."], "caution": "Some of these results are doubtful; see the notes after them.", "structure": {"cell": {"a": 3.898, "b": 5.313, "c": 7.666, "alpha": 83.89, "beta": 89.34, "gamma": 83.41}, "sites": [["Ag", "1a", 0, 0, 0], ["Ca", "2i", 0.4995, 0.497, 0.2573], ["Zn", "1b", 0, 0, 0.5], ["F", "2i", 0.0469, 0.2468, 0.2914], ["F", "2i", 0.0508, 0.2421, 0.764], ["F", "2i", 0.4315, 0.7643, 0.4766], ["F", "2i", 0.4462, 0.7456, 0.9798]], "relaxed_in": "r²SCAN", "starting_structure": "a calculated one from the Alexandria database"}, "values": {"refractive_index_at_long_wavelengths": 1.56, "electronic_permittivity": 2.45, "refractive_index_at_589_nm": 1.59, "refractive_index_at_589_nm_by_polarisation": {"at 46° from b": 1.5, "at 44° from c": 1.6, "at 44° from b": 1.65}, "birefringence_at_long_wavelengths": 0.122, "birefringence_at_589_nm": 0.143, "abbe_number": 31, "onset_of_direct_absorption_at_1_per_μm_eV": 3.46, "onset_above_band_gap_eV": 0.41, "onset_of_direct_absorption_at_10_per_μm_eV": 4.82, "direct_absorption_at_589_nm_per_μm": 0, "efficiency_of_an_ideal_solar_cell_0.5_μm_thick_by_direct_absorption_percent": 1.1}, "ground_state": {"method": "r²SCAN", "program": "dft", "energy_above_hull_meV_per_atom": 54, "magnetic_order": "ferromagnetic", "kind_of_order_is_decided_in_this_method": false}, "notes_on_the_results": {"notes": ["Every transition is moved up by 1.79 eV, which makes the least direct gap 3.37 eV, as in HSE06. The band gap in HSE06 is 3.04 eV, and without a phonon or the flip of a spin nothing is absorbed between the two.", "The transition across r²SCAN's least direct gap, at Γ, is forbidden or nearly so: its Kane energy 2|p|²/m is under 0.01 eV. No transition at that point up to 3.0 eV higher has a mean Kane energy of 1 eV.", "Some polarisation reaches 1 per μm at 3.41 eV, and each has done so by 4.05 eV. But they don't all reach it at once until 4.82 eV.", "Up to 10 eV, the mean ε₂, smoothed, has peaks of 0.32 at 4.0 eV, 0.92 at 5.0 eV and 1.2 at 6.4 eV.", "Sunlight (AM1.5G) offers 1.6 mA/cm² above the band gap of 3.04 eV, of which a film 500 nm thick on a mirror, with no reflection at its front, absorbs 0.4 by direct transitions. With only the radiative loss of a perfect absorber with that gap, a film's efficiency would be 1.1%. That is as uncertain as the absorption near the edge.", "The shift exceeds the gap that it corrects, so the strength of the absorption near the edge is uncertain. Where that absorption is strong, the index is uncertain too, even at long wavelengths. In a magnet one shift for all transitions is crude, and those within an ion's own shell, which colour many such crystals, are missing.", "The remaining notes are on the crystal's structure and ground state.", "The magnetic order is undecided, since the lowest states are too close to rank with confidence.", "The gap depends on the order: in r²SCAN and on the same k-points, another state, with opposed spins and no net moment, has a gap that is 0.09 eV wider.", "Without a U, the gap in r²SCAN of a compound with moments on an open d shell can be several times too narrow."]}, "run_times": {"this_property": ["HSE06 single point with band energies (12 atoms, 64 k-points, bands at 1 k-point, spin-polarised): 37 s on 16 vCPUs (AMD EPYC).", "r²SCAN single point with independent-particle optics, 2 runs (12 atoms, 240 k-points, spin-polarised): 33 s (1 k-point for the optics, 28 empty bands) and 5.3 min (45 empty bands) on 16 vCPUs (AMD EPYC).", "Together these used 1.7 vCPU-hours."]}}